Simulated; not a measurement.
{"formula": "AcScWO6", "space_group": "P-31c", "property": "refractive index and optical absorption", "method": {"name": "r²SCAN by independent particles, moved to HSE06's gap, without excitons, local fields, phonons or spin–orbit coupling", "program": "dft", "known_error": "In our tests on 54 crystals with direct gaps over 1.2 eV, it missed the refractive index measured below the gap by 3% on average, while Abbe numbers were about a quarter too high, and absorption near the edge was often only half the measured."}, "notes": ["If p, d or f levels of W form a band edge, spin–orbit coupling mixes them, which can brighten a weak or forbidden transition, though not one that parity forbids.", "The onsets share the error of HSE06's gap. In our tests on 35 oxides of early transition metals to which it gave over 4 eV, HSE06's gap was always wider than the measured one, mostly an edge of absorption, by 1.0 eV on average.", "The remaining notes are on the crystal's structure and ground state.", "In a wide-gap oxide of Ti, V, Nb, Ta, Mo or W, the gap in r²SCAN is typically 0 to 15% below the measured edge of absorption, by our tests.", "With spin–orbit coupling a gap in r²SCAN is usually too narrow, so it needn't be nearer the real one than the gap without."], "caution": "Some of these results are doubtful; see the notes after them.", "structure": {"cell": {"a": 5.343, "c": 10.571}, "sites": [["Sc", "2c", "1/3", "2/3", 0.25], ["Ac", "2b", 0, 0, 0], ["W", "2d", "2/3", "1/3", 0.25], ["O", "12i", 0.0234, 0.3877, 0.6464]], "relaxed_in": "r²SCAN", "starting_structure": "a calculated one from the Alexandria database"}, "values": {"refractive_index_at_long_wavelengths": 2.04, "electronic_permittivity": 4.17, "refractive_index_at_589_nm": 2.09, "refractive_index_at_589_nm_by_polarisation": {"across c": 2.11, "along c": 2.07}, "birefringence_at_long_wavelengths": 0.039, "birefringence_at_589_nm": 0.041, "abbe_number": 29, "onset_of_direct_absorption_at_1_per_μm_eV": 5.14, "onset_above_band_gap_eV": 0.29, "onset_of_direct_absorption_at_10_per_μm_eV": 5.32, "direct_absorption_at_589_nm_per_μm": 0, "efficiency_of_an_ideal_solar_cell_0.5_μm_thick_by_direct_absorption_percent": 0.0}, "ground_state": {"method": "r²SCAN", "program": "dft", "energy_above_hull_meV_per_atom": 34, "magnetic_order": "none"}, "notes_on_the_results": {"notes": ["Every transition is moved up by 1.05 eV, which makes the least direct gap 4.84 eV, as in HSE06. That is also its band gap.", "The transition across r²SCAN's least direct gap, at Γ, is weak: its Kane energy 2|p|²/m is 0.01 eV, as a mean over polarisations (0.00 across c and 0.04 along c). The first transition at that point whose mean Kane energy is 1 eV or more lies 0.63 eV higher.", "The polarisations' onsets lie close together: their spread, from where one reaches 1 per μm to where all do, is 0.02 eV.", "Up to 12 eV, the mean ε₂, smoothed by 0.1 eV, has peaks of 8.3 at 5.8 eV, 3.9 at 7.7 eV and 5.0 at 10.9 eV.", "Spin–orbit coupling, which is left out, narrows the least direct gap by 0.15 eV, and may move the onsets by as much."]}, "run_times": {"this_property": ["HSE06 single point with band energies (18 atoms, 32 k-points, bands at 1 k-point): 18 s on 32 vCPUs (AMD EPYC).", "r²SCAN single point with independent-particle optics, 2 runs (18 atoms, 75 k-points): 34 s (1 k-point for the optics, 76 empty bands) and 7.1 min (100 empty bands, k·p interpolation between the k-points) on 4 vCPUs (Intel Xeon).", "Together these used 40 vCPU-minutes."]}}